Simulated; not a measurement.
{"formula": "Pr5Tl3", "space_group": "I4/mcm", "property": "surface energy and work function", "of": {"face": "(1 1 0)", "terminations": ["Pr2Tl2, with 2 Pr at 1.76 Å beneath it as cut", "2 Pr, with Tl at 1.11 Å beneath it as cut"]}, "method": {"name": "r²SCAN on a slab", "program": "our DFT code", "known_error": "In our r²SCAN tests on four faces of Fe and Ni, work functions were 0.25 to 1.0 eV too low, and Fe's mean surface energy matched measurement; other magnets' are untested."}, "notes": ["The slab was started in the crystal's magnetic order, and no other was tried at the face.", "The surface stress is rough: in our test on one face of a metal, it went from 0.8 to 1.9 N/m with the mesh and the thickness.", "The cut breaks 17.6 Pr–Pr (3.52 to 4.07 Å) and 17.6 Pr–Tl (3.28 to 3.66 Å) bonds per nm², for the two new faces together.", "The slab's two sides differ, so its energy and stress are their means, and any pair of numbers is in the order of the terminations.", "The slab is bare and stoichiometric. A learned potential (PET-OMat) chose its cut and starting positions, from which r²SCAN relaxed it, with its middle held. A reconstruction may have been missed, and no other thickness was tried.", "The values leave out spin–orbit coupling.", "The remaining notes are on the crystal's structure and ground state.", "Pr is calculated as trivalent, with its 4f electrons held in the core, so their moment and levels are left out. Its PAW file is pslibrary's, regenerated with an added f projector that was set by agreement with VASP.", "The ground state's values with spin–orbit coupling are our DFT code's without it, plus the changes that VASP finds in r²SCAN, since our DFT code can't add it with our PAW files that hold 4f electrons in the core."], "caution": "The crystal's structure or ground state is in some doubt; see the notes after the results.", "values": {"mean_surface_energy_J_per_m2": 0.98, "work_function_eV": [3.4, 2.93], "mean_tensile_surface_stress_averaged_over_directions_N_per_m": 0.5, "outer_atoms_move_out_from_slab_middle_A": [{"Pr": 0.03, "Tl": -0.3}, {"Pr": -0.18}]}, "structure": {"cell": {"a": 12.682, "c": 6.351}, "sites": [["Pr", "4b", 0, 0.5, 0.25], ["Pr", "16k", 0.0865, 0.2172, 0], ["Tl", "4a", 0, 0, 0.25], ["Tl", "8h", 0.1599, 0.6599, 0]], "relaxed_in": "r²SCAN", "starting_structure": "a calculated one from the Materials Project", "slab": {"atoms": 32, "thickness_A": 17.9, "surface_cell": {"a": 6.35, "b": 9.51, "gamma": 70.5}}}, "ground_state": {"method": "r²SCAN", "program": "our DFT code", "energy_above_hull_meV_per_atom": 0, "magnetic_order_without_4f_moments": "ferrimagnetic", "kind_of_order_is_decided_in_this_method": false}, "notes_on_the_results": {"notes": ["Another cut of this face gives 1.02 J/m², as the mean of its two sides.", "The remaining notes are on the crystal's structure and ground state.", "The magnetic order is undecided, since the lowest states are too close to rank with confidence. DFT often gives a metal weak moments, outside its 4f shells, that the real one lacks, so this one's may not be real. In the real crystal, ordered 4f spins can induce such weak moments, and set their order."]}, "run_times": {"this_property": ["The learned potential PET-OMat, first guess at the structure, which DFT may not use (16 atoms): 11 s on 4 vCPUs (AMD EPYC).", "The learned potential PET-OMat, screening and relaxations of candidate slabs, 3 runs (at most 96 atoms): from 66 s (1 face) to 3.7 min (12 faces) on 16 vCPUs (Intel Xeon), summing to 6.4 min.", "Our DFT code, r²SCAN relaxation in a fixed cell, 4 runs (spin-polarised, cell with vacuum): from 5.0 min (32 atoms, 18 k-points, 6 steps) to 19 min (64 atoms, 18 k-points, 5 steps) on 16 vCPUs (Intel Xeon), summing to 52 min.", "Our DFT code, r²SCAN single point, 8 runs (spin-polarised): from 5.3 min (32 atoms, 45 k-points, cell with vacuum) to 44 min (64 atoms, 36 k-points, cell with vacuum) on 16 vCPUs (Intel Xeon), summing to 1.9 h.", "Together these used 47 vCPU-hours.", "These runs were for 4 cuts of its faces together."]}}